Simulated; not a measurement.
{"film": "amorphous Ga–Zn oxide (Ga:Zn = 1:2)", "defect": "one H in an oxygen vacancy", "method": "Plane-wave PAW DFT in VASP 6.6.1, with the potentials In_d, Ga_d_GW, Zn, O and H, at 450 eV, in a periodic amorphous cell of about 72 metal atoms, made self-consistent at the one k-point (¼, ¼, ¼). Each run begins with a rough one in PBEsol, which in a charged cell gives a BRMIX warning, as it starts from neutral atoms. Every run is a single point at a structure that r²SCAN relaxed in our DFT code, in a cell that a learned potential had quenched. A defect's structure is a minimum from a search about one site. It needn't be the lowest there, nor its charge the stable one. The cell has one defect for about 100 O, and a uniform background cancels any charge. Its O are matched to the perfect film's by the least movement, which also names any vacant site, and a distance from the defect is from the nearest of that site and its H. r²SCAN and LAK are meta-GGAs, and HSE06 is a screened hybrid. A quadrupole coupling, as NMR sees it, is C_Q = eQV_zz/h, where V_zz is the largest principal value in size of the electric field gradient at the nucleus, with the atoms at rest and no spin. η is that tensor's asymmetry, from 0 to 1, and near 1 the sign of C_Q means little. Q is 2.85783 for ²H, −25.58 for ¹⁷O, 772 for ¹¹⁵In, 107 for ⁷¹Ga and 122 for ⁶⁷Zn, in mb (Pyykkö, Mol. Phys. 116, 1328, 2018), the last good to 8%. The cores are frozen, so their polarisation is left out. The atoms described are any H, any hydroxyl's O, the nearest metal to any H on metal and, where electrons are trapped, the nearby metal or pair of metals whose spheres gain most s electrons in r²SCAN. Beside an H, those must also match the metals that hold the electrons in our DFT code. If that leaves no O or no metal, the most changed one is added, which is that within 4 Å whose 1s level the defect moves most, up or down. In, Ga and Zn count as bonded to O within 2.65, 2.35 and 2.5 Å, and to H within 2.45, 2.2 and 2.25, and H to O within 1.3.", "film's_making": "The film is modelled by 7 cubic, periodic and stoichiometric cells of 156 atoms, with no surface and no hydrogen of their own. A learned potential cooled each from a melt, at 30 K/ps from 1,900 to 700 K, at no pressure. Most compositions were cooled more slowly, but those like this one then tend to crystallise. 1 more of this film's cells was dropped for beginning to crystallise. r²SCAN relaxed the cells to zero pressure, though a cube keeps a shear stress of about 1 GPa, and aged them: it put a vacancy (neutral, and +2) or a proton at each O, or a hydride beside each metal atom, relaxed, undid that and relaxed again, and kept any form that was over 0.04 eV lower with no O–O or metal–metal bond. A wider search can still find lower ones. A sputtered or ALD film isn't made so, and its structure may differ.", "known_errors": "Against PySCF's r²SCAN with all electrons in 11 small molecules, the gradients at In, Ga and Zn were on average 10 to 12% too small with the usual potentials, and 2 to 4% with semicore ones, which free the next s and p shells. With either they were about 4% too small at O, and 3% too large at H. In four cells of amorphous InGaZnO₄, semicore potentials raised In's by 10%, Ga's by 9% and Zn's by 4%. No value here is corrected for that. In five defects' cells with the usual potentials, a cutoff of 600 eV or four k-points moved an element's in r²SCAN by under 1% on average. No larger cell was tried, and no second code has repeated a film.", "lab_check": "Against seven measured couplings of Zn, Ga and O in crystalline oxides and hydroxides, r²SCAN's median miss was 20%, which misses our bar of 15%, LAK's 20% and HSE06's 18%. r²SCAN's were 20 to 26% too small at three Ga, 43% at the one Zn, and up to 17% too large at three O. With semicore potentials, which we tried afterwards, its median miss was 18%. We found none at In or H, or in a film.", "series": "Quadrupole couplings: single H atoms in oxygen vacancies in amorphous Ga–Zn oxide (Ga:Zn = 1:2)", "cell": {"name": "cell 4, site 120", "atoms_with_no_defect": "Ga24 Zn48 O84", "side_Å": 12.56, "film's_density_g/cm³": 5.14}, "charge": "−1", "hydrogen_is": "H on metal", "metals_about_the_vacant_site_in_the_perfect_film": "Zn4", "atoms_within_4_Å_of_the_defect_or_described_below,_by_their_numbers_in_this_cell,_xyz_in_Å": "the vacant site: 0.11 -0.15 -0.39; H 155: 0.00 0.00 0.00; Zn 39: -0.89 -1.36 0.32; Zn 44: 0.73 1.13 1.04; Zn 26: -0.06 -1.28 -2.38; O 136: 1.41 -2.08 -1.53; O 92: 2.24 -0.35 1.30; O 78: -1.77 2.00 0.18; Zn 29: 2.67 -1.02 -0.46; O 106: -1.41 -2.30 -1.25; O 150: -2.82 -0.96 0.74; O 79: -0.74 -2.15 2.10; Zn 63: 1.15 -1.78 2.46; O 130: 1.77 2.68 0.48; O 114: 0.42 1.46 2.89; O 103: -1.23 -0.23 -3.39; Zn 64: -2.03 1.92 -1.81; Ga 12: -3.14 0.89 0.66; O 148: -0.32 2.49 -2.49; O 96: 3.48 0.42 -1.49; Zn 59: 1.05 3.26 -1.46; Ga 17: 2.54 1.29 -2.92; Zn 55: -2.44 -1.21 2.66; O 141: -3.50 0.65 -1.38; O 109: -2.70 0.82 2.72; Zn 69: 0.20 1.17 -4.08", "about_this_form": ["A wider search in r²SCAN has since found a lower form at this site and charge.", "In r²SCAN this form's highest filled level lies over the conduction edge or within 0.3 eV of it, so in a larger cell the band may take its electrons.", "Its H is bonded as at charge +1, and metals nearby trap the two further electrons. Except in Ga-rich films with no In, such forms nearly always lie over their site's form at +1 in HSE06, even with the Fermi level at the conduction edge.", "The film doesn't go back once this defect is undone, so its changes include a lasting rearrangement."], "nuclei": [{"nucleus": "²H of atom 155", "is": "an H on metal", "neighbours_(and_how_many_O_each_metal_has)": "Zn at 1.66 Å (3 O), Zn at 1.70 Å (3 O); nearest O at 2.61 and 2.67 Å", "C_Q_MHz": {"r²SCAN": 0.067, "LAK": 0.069, "HSE06": 0.07}, "η": {"r²SCAN": 0.29, "LAK": 0.29, "HSE06": 0.3}}, {"nucleus": "¹⁷O of atom 78", "is": "the most changed O within 4 Å", "neighbours_(and_how_many_O_each_metal_has)": "Ga at 1.83 Å (5 O), Zn at 1.86 Å (4 O), Zn at 2.01 Å (4 O)", "from_the_defect_Å": 2.68, "in_the_perfect_film": "Ga at 1.87 Å (5 O), Zn at 1.89 Å (4 O), Zn at 2.08 Å (4 O), Zn at 2.18 Å (4 O)", "moved_from_there_Å": 0.11, "in_the_perfect_film_in_r²SCAN": {"C_Q_MHz": -2.46, "η": 0.77}, "C_Q_MHz": {"r²SCAN": -2.81, "LAK": -2.68, "HSE06": -2.94}, "η": {"r²SCAN": 0.87, "LAK": 0.85, "HSE06": 0.85}}, {"nucleus": "⁶⁷Zn of atom 39", "is": "the nearest metal to an H on metal", "neighbours": "O at 1.90, 1.95 and 2.01 Å; H at 1.66 Å; nearest metal Zn at 2.81 Å", "from_the_defect_Å": 1.66, "in_the_perfect_film": "O at 1.90, 1.91, 1.96 and 2.04 Å; nearest metal Zn at 2.71 Å", "moved_from_there_Å": 0.26, "in_the_perfect_film_in_r²SCAN": {"C_Q_MHz": 24.1, "η": 0.9}, "C_Q_MHz": {"r²SCAN": 17.3, "LAK": 17.9, "HSE06": 18.3}, "η": {"r²SCAN": 0.51, "LAK": 0.47, "HSE06": 0.49}}, {"nucleus": "⁷¹Ga of atom 17", "is": "a metal with a share of the trapped electrons", "neighbours": "O at 1.92, 1.92 and 1.98 Å; nearest metal Zn at 2.62 Å", "from_the_defect_Å": 3.78, "in_the_perfect_film": "O at 1.84, 1.85, 1.86 and 1.88 Å; nearest metal Ga at 2.74 Å", "moved_from_there_Å": 0.46, "s_electrons_gained_in_r²SCAN": 0.16, "in_the_perfect_film_in_r²SCAN": {"C_Q_MHz": -17.9, "η": 0.71}, "C_Q_MHz": {"r²SCAN": -20.9, "LAK": -22.3, "HSE06": -23.3}, "η": {"r²SCAN": 0.68, "LAK": 0.64, "HSE06": 0.61}}], "other_atoms_within_4_Å": {"columns": "the atom (and its neighbours), its distance from the defect in Å, C_Q in MHz in the perfect film in r²SCAN, the same here in r²SCAN, LAK and HSE06, and η here in r²SCAN", "rows": ["Zn 44 (3 O and 1 H, was 4 O) 1.70 19.8 21.5 22.0 22.4 0.19", "Zn 26 (3 O, was 4 O) 2.29 -21.4 45.6 46.2 46.8 0.82", "O 136 (GaZn2, was GaZn3) 2.60 5.29 4.70 4.44 4.82 0.82", "O 92 (GaZn3, was GaZn2) 2.61 -2.67 2.59 2.47 2.73 0.90", "Zn 29 (4 O, was 5 O) 2.71 16.2 26.9 27.3 27.2 0.28", "O 106 (GaZn3) 2.77 -2.51 -4.16 -3.94 -4.33 0.62", "O 150 (GaZn3) 3.07 2.48 1.77 1.68 1.84 0.79", "O 79 (Zn4) 3.10 -2.21 -2.32 -2.20 -2.37 0.57", "Zn 63 (4 O) 3.24 34.1 28.4 29.0 28.9 0.70", "O 130 (GaZn3) 3.25 3.20 -3.33 -3.21 -3.46 0.71", "O 114 (GaZn2) 3.27 5.13 5.37 5.05 5.53 0.45", "O 103 (GaZn2) 3.29 4.81 5.03 4.73 5.19 0.77", "Zn 64 (4 O) 3.30 -22.8 26.4 26.9 27.0 0.86", "Ga 12 (5 O) 3.33 22.0 24.2 24.6 25.1 0.94", "O 148 (Zn4) 3.39 -2.73 -2.52 -2.44 -2.69 0.55", "O 96 (GaZn3) 3.58 2.58 1.93 1.82 2.11 0.19", "Zn 59 (4 O) 3.70 28.6 28.9 29.4 29.5 0.73", "Zn 55 (4 O) 3.80 30.2 31.6 32.1 32.1 0.78", "O 141 (Ga2Zn2) 3.82 -3.64 3.02 2.81 3.15 0.79", "O 109 (Ga2Zn2) 3.92 -3.59 -3.11 -2.95 -3.24 0.14", "Zn 69 (4 O) 3.92 15.6 -16.7 -16.8 -17.1 0.53"]}, "run_times": ["r²SCAN ground state, with core levels and field gradients, in VASP, 2 runs (156 atoms): 521 to 530 s each on 16 vCPUs (AMD EPYC, Intel Xeon).", "LAK ground state, with core levels and field gradients, in VASP (156 atoms): 579 s on 16 vCPUs (AMD EPYC).", "HSE06 ground state, with core levels and field gradients, in VASP (156 atoms): 3,900 s on 16 vCPUs (Intel Xeon)."]}